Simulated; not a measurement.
{"formula": "Gd(OH)3", "space_group": "P6_3/m", "property": "refractive index and optical absorption", "method": {"name": "r²SCAN by independent particles, moved to HSE06's gap, without excitons, local fields, phonons or spin–orbit coupling", "program": "dft", "known_error": "We have no test on magnets, and in our tests on 54 other crystals with direct gaps over 1.2 eV, it missed the refractive index measured below the gap by 3% on average."}, "notes": ["In a magnet one shift for all transitions is crude, and those within an ion's own shell, which colour many such crystals, are missing. r²SCAN misplaces the f levels of Gd, so the transitions from or to them are unreliable.", "The remaining notes are on the crystal's structure and ground state.", "The gap in r²SCAN is typically 20 to 30% too narrow, by our tests.", "r²SCAN can choose the wrong magnetic order, or give one to a crystal that really has none."], "structure": {"cell": {"a": 6.339, "c": 3.609}, "sites": [["Gd", "2c", "1/3", "2/3", 0.25], ["O", "6h", 0.3943, 0.311, 0.25], ["H", "6h", 0.276, 0.1399, 0.25]], "relaxed_in": "r²SCAN", "starting_structure": "a measured one from the Crystallography Open Database"}, "values": {"refractive_index_at_long_wavelengths": 1.77, "electronic_permittivity": 3.13, "refractive_index_at_589_nm": 1.79, "refractive_index_at_589_nm_by_polarisation": {"across c": 1.78, "along c": 1.81}, "birefringence_at_long_wavelengths": 0.023, "birefringence_at_589_nm": 0.027, "abbe_number": 55, "onset_of_direct_absorption_at_1_per_μm_eV": 5.51, "onset_above_band_gap_eV": 0.06, "onset_of_direct_absorption_at_10_per_μm_eV": 6.35, "direct_absorption_at_589_nm_per_μm": 0, "efficiency_of_an_ideal_solar_cell_0.5_μm_thick_by_direct_absorption_percent": 0.0}, "ground_state": {"method": "r²SCAN", "program": "dft", "energy_above_hull_meV_per_atom": 0, "magnetic_order": "antiferromagnetic"}, "notes_on_the_results": {"notes": ["Every transition is moved up by 1.14 eV, which makes the least direct gap 5.45 eV, as in HSE06. That is also its band gap.", "The transition across r²SCAN's least direct gap is allowed: its Kane energy 2|p|²/m is 1.61 eV, as a mean over polarisations (0.00 across c and 4.8 along c).", "Some polarisation reaches 1 per μm at 5.46 eV, and at 6.11 eV all of them do, a spread of 0.65 eV. By axis, it is first reached at 6.11 eV across c and 5.46 eV along c.", "Up to 12 eV, the mean ε₂, smoothed, has peaks of 1.3 at 7.0 eV and 4.9 at 11.0 eV.", "The onsets share the error of HSE06's gap. In our tests on crystals other than halides to which it gave 4 to 6 eV, HSE06 missed 14 measured band gaps by 0.4 eV on average, nearly always too narrow, and 28 edges of absorption by as much, either way."]}, "run_times": {"this_property": ["HSE06 single point with band energies (28 atoms, 3×3×3 k-mesh, bands at 2 k-points, spin-polarised): 23 s on 16 vCPUs (AMD EPYC).", "r²SCAN single point with independent-particle optics, 2 runs (28 atoms, 180 k-points, spin-polarised): 24 s (1 k-point for the optics, 90 empty bands) and 10 min (113 empty bands) on 16 vCPUs (AMD EPYC).", "Together these used 3.0 vCPU-hours."]}}